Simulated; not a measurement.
{"formula": "Sc5Al2As", "space_group": "I4/mcm", "property": "optical response and colour of a metal", "method": {"name": "r²SCAN", "program": "dft", "known_error": "In our tests on 21 metals, its reflectance near 633 nm missed the measured one by 4 percentage points in the median, but by 19 to 28 in copper, TiN and AuAl₂, and in an earlier test by 38 in VN."}, "notes": ["The spectrum is that of independent particles, without local fields or spin–orbit coupling. The free electrons' damping isn't calculated, but taken as 0.1 eV. The transitions between bands are smeared by 0.1 eV, and their lifetimes, which would smooth peaks and dips, are left out.", "A reflectance is a flat surface's at normal incidence, and the colour is that of its mirror reflection in daylight. They and ε are means over polarisations. The film is free-standing and has that mean ε, and the sunlight is AM1.5G. The sphere is far smaller than the wavelength, and a value for a range is a mean over photon energy.", "The lowest plasmon is taken as the first energy at which ε₁ rises through zero with an ε₂ under 2, or under 5 if that zero is sharp. The strongest peak of energy loss can lie far higher. Over 8 eV ε₁ often grazes zero, so the plasmon can be many eV wide, and another zero could have counted. Its energy hasn't been tested against measurement."], "structure": {"cell": {"a": 7.577, "c": 11.452}, "sites": [["Sc", "4c", 0, 0, 0], ["Sc", "16l", 0.1588, 0.6588, 0.1517], ["Al", "8h", 0.3638, 0.8638, 0], ["As", "4a", 0, 0, 0.25]], "relaxed_in": "r²SCAN", "starting_structure": "a guess, made by putting other elements into a known structure and scaling its cell"}, "values": {"unscreened_plasma_energy_of_free_electrons_eV": 1.84, "polarisation_of_plasmon_and_onset": "none, as they are those of the mean ε", "lowest_plasmon_eV": 14.85, "interband_onset_eV": null, "reflectance_percent": {"450 nm": 45, "550 nm": 47, "633 nm": 53, "650 nm": 54}, "permittivity_at_633_nm": {"ε1": -2.7, "ε2": 16}, "interband_ε2": {"0.5 eV": 44, "0.75 eV": 33, "1 eV": 32, "1.25 eV": 33, "1.5 eV": 29, "2 eV": 15, "3 eV": 9.8, "5 eV": 7.2}, "plasmonic_quality_−ε1/ε2_at_633_nm": 0.18, "colour_CIELAB": {"L*": 75, "a*": 3, "b*": 4, "C*": 5}, "sunlight_absorbed_by_an_opaque_piece_percent": 46, "daylight_through_a_10_nm_film_percent": 33, "width_of_hyperbolic_range_eV": 0.0, "absorption_of_a_small_sphere_in_water_um2_per_um3": {"400 to 700 nm": 20, "700 to 1350 nm": 4.9}, "mean_interband_ε2_from_800_to_2500_nm": 34}, "ground_state": {"method": "r²SCAN", "program": "dft", "energy_above_hull_meV_per_atom": 86, "magnetic_order": "none"}, "notes_on_the_results": {"notes": ["The free electrons' plasma energy is 1.84 eV (1.8 across c and 1.9 along c). The mean ε₁ first rises through zero at 0.19 eV, but with an ε₂ of 107 that is too damped to count as a plasmon. The lowest zero that is sharp, or has little loss, is the plasmon at 14.85 eV.", "The mean ε₂ of the transitions between bands is already over 1 at 0.3 eV, the lowest energy that is looked at, so no onset is given. A clear window, in which it stays under 1 just above the plasmon, is looked for only where the plasmon lies under 5 eV.", "At 633 nm, depending on the polarisation, it reflects 50% across c and 59% along c, a contrast of 9 points.", "The absorption of a small sphere of it in water has no strong, clear peak between 0.5 and 5 eV, but rises to 65 μm² per μm³ by 5 eV. The sphere's plasmon needs ε₁ near −3.5 and a small ε₂.", "From 2.11 eV to 3.13 eV, ε₁ is negative for one polarisation and positive for another, and that is the widest of several such stretches. But to count as hyperbolic it has to be larger in size than ε₂ in both, and no such range is 0.05 eV wide. Within that stretch it comes nearest at 2.64 eV, where ε is 2.9 + 11i across c and −3.3 + 10i along c."]}, "run_times": {"this_property": ["r²SCAN single point with independent-particle optics (16 atoms, 200 k-points, 100-point k-mesh for the optics, 222 bands, k·p interpolation between the k-points): 1.7 min on 4 vCPUs (AMD EPYC)."]}}